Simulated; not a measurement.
{"formula": "BaTeO4", "space_group": "Pbcn", "property": "orbital make-up of the electronic states", "method": {"name": "r²SCAN, with Löwdin's projections of the states", "program": "our DFT code", "known_error": "In our tests on 61 crystals, our DFT code and VASP agreed within 0.05 eV on a centre and 1 point on a share nine times in ten, but another choice of orbitals often changes a share by 10 to 60% of itself, and typically moves a centre by 0.1 eV, or by 0.3 for an early metal's d and 0.7 for a metal's p."}, "notes": ["Our DFT code projects the states on free atoms' orbitals, made orthogonal by Löwdin's method, and our own script averages over energy, so counts and shares are approximate.", "A shell's centre is the mean energy of the middle 80% of its filled states, over all its element's atoms, and its marks are the means around their 10% and 90% points. Its count includes its share of the bonds, so a formally empty shell has one too.", "What a shell has below the lowest energy that is counted, as in the 2s bands of N, O and F, is left out, so its count can be short.", "Energies are from the valence-band top, and states are counted down to −12 eV, or −17 for Ba 5p and Te 5s. A shell may have gaps between its marks, so its centre is a mean and needn't be a level. Weight in a distant band can pull a mark far out, and the centre too.", "The shares of the highest filled and the lowest empty state are means over any states that are degenerate with them. Those within 0.3 eV can differ, since a flatter band nearby can outweigh that state.", "The rest of the states lies in shells that aren't named, such as most elements' outer s, or in no orbital, as between the atoms. At the lowest empty state it is so large that the named shells are a poor description. Most metals' empty p shells aren't projected on, so their neighbours' counts and shares take in part of that weight.", "The empty d shell of Ba is projected on for the shares, and not for the counts.", "The d shell of Ba is wide enough to take in part of the neighbours' states, so its weight in the filled states can be too high.", "These states are calculated without spin–orbit coupling, which would split Ba 5p and Te 5p.", "The remaining notes are on the crystal's structure and ground state.", "The gap in r²SCAN is typically 20 to 30% too narrow, by our tests."], "values": {"filled_shells": {"Ba 5p": {"electrons_per_atom": 5.9, "centre_eV": -10.12, "lower_mark_eV": -10.4, "upper_mark_eV": -8.8}, "Te 5s": {"electrons_per_atom": 0.7, "centre_eV": -9.36, "lower_mark_eV": -10.9, "upper_mark_eV": -7.4}, "Te 5p": {"electrons_per_atom": 1.3, "centre_eV": -5.11, "lower_mark_eV": -7.0, "upper_mark_eV": -3.1}, "O 2p": {"electrons_per_atom": 5.1, "centre_eV": -2.13, "lower_mark_eV": -6.0, "upper_mark_eV": -0.5}}, "shares_within_0.3_eV_of_the_valence_band_top_percent": {"O 2p": 94, "Ba 5d": 2, "the rest": 4}, "shares_within_0.3_eV_of_the_conduction_band_bottom_percent": {"O 2p": 37, "Te 5s": 24, "Ba 5d": 1, "the rest": 38}, "shares_of_the_highest_filled_state_percent": {"O 2p": 95, "Ba 5d": 1, "the rest": 4}, "shares_of_the_lowest_empty_state_percent": {"O 2p": 32, "Te 5s": 22, "Ba 5d": 1, "the rest": 45}}, "structure": {"cell": {"a": 5.976, "b": 13.658, "c": 5.066}, "sites": [["Ba", "4c", 0, 0.1638, 0.25], ["Te", "4c", 0, 0.433, 0.25], ["O", "8d", 0.1745, 0.4595, 0.5727], ["O", "8d", 0.2069, 0.3397, 0.1444]], "relaxed_in": "r²SCAN", "starting_structure": "a calculated one from the Alexandria database"}, "ground_state": {"method": "r²SCAN", "program": "our DFT code", "energy_above_hull_meV_per_atom": 0, "magnetic_order": "none"}, "notes_on_the_results": {"notes": ["The highest energy at which Ba 5p holds most of the states is −9.53 eV, with no empty range between that and the next filled states."]}, "run_times": {"this_property": ["Our DFT code, r²SCAN single point with density of states, 2 runs (24 atoms, 75 k-points, 440-point k-mesh for the density of states): 39 to 49 s each on 16 vCPUs (AMD EPYC).", "Of these, the runs added for the analysis of the shells (methods run: r²SCAN) used 10 vCPU-minutes.", "Of these, the runs added for the analysis of the band edges (methods run: r²SCAN) used 13 vCPU-minutes.", "A calculation may also rest on runs that weren't added for it."]}}